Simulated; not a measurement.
{"formula": "Mg2Ru2SnGe", "space_group": "P4mm", "property": "optical response and colour of a metal", "method": {"name": "r²SCAN", "program": "dft", "known_error": "In our tests on 21 metals, its reflectance near 633 nm missed the measured one by 4 percentage points in the median, but by 19 to 28 in copper, TiN and AuAl₂, and in an earlier test by 38 in VN."}, "notes": ["The spectrum is that of independent particles, without local fields or spin–orbit coupling. The free electrons' damping isn't calculated, but taken as 0.1 eV. The transitions between bands are smeared by 0.1 eV, and their lifetimes, which would smooth peaks and dips, are left out.", "A reflectance is a flat surface's at normal incidence, and the colour is that of its mirror reflection in daylight. They and ε are means over polarisations. The film is free-standing and has that mean ε, and the sunlight is AM1.5G. The sphere is far smaller than the wavelength, and a value for a range is a mean over photon energy. The dip is the lowest clear local minimum from 390 to 750 nm, and its place is only rough.", "The lowest plasmon is taken as the first energy at which ε₁ rises through zero with an ε₂ under 2, or under 5 if that zero is sharp. The strongest peak of energy loss can lie far higher. Over 8 eV ε₁ often grazes zero, so the plasmon can be many eV wide, and another zero could have counted. Its energy hasn't been tested against measurement."], "structure": {"cell": {"a": 4.257, "c": 6.173}, "sites": [["Mg", "1a", 0, 0, 0], ["Mg", "1b", 0.5, 0.5, 0.4107], ["Ru", "2c", 0.5, 0, 0.7179], ["Sn", "1a", 0, 0, 0.4603], ["Ge", "1b", 0.5, 0.5, 0.9254]], "relaxed_in": "r²SCAN", "starting_structure": "a calculated one from the Open Quantum Materials Database"}, "values": {"unscreened_plasma_energy_of_free_electrons_eV": 2.59, "least_unscreened_plasma_energy_over_polarisations_eV": 1.07, "polarisation_of_plasmon_and_onset": "across c", "lowest_plasmon_eV": 17.66, "interband_onset_eV": null, "reflectance_percent": {"450 nm": 40, "550 nm": 49, "633 nm": 55, "650 nm": 55}, "permittivity_at_633_nm": {"ε1": -0.77, "ε2": 19}, "dip_in_reflectance": {"wavelength_nm": 440, "reflectance_percent": 39}, "interband_ε2": {"0.5 eV": 13, "0.75 eV": 12, "1 eV": 17, "1.25 eV": 32, "1.5 eV": 30, "2 eV": 18, "3 eV": 11, "5 eV": 8.5}, "plasmonic_quality_−ε1/ε2_at_633_nm": 0.04, "colour_CIELAB": {"L*": 76, "a*": 1, "b*": 10, "C*": 10}, "sunlight_absorbed_by_an_opaque_piece_percent": 49, "daylight_through_a_10_nm_film_percent": 28, "width_of_hyperbolic_range_eV": 0.02, "absorption_of_a_small_sphere_in_water_um2_per_um3": {"400 to 700 nm": 17, "700 to 1350 nm": 3.9}, "mean_interband_ε2_from_800_to_2500_nm": 21}, "ground_state": {"method": "r²SCAN", "program": "dft", "energy_above_hull_meV_per_atom": 16, "magnetic_order": "none"}, "notes_on_the_results": {"notes": ["The free electrons' plasma energy is 2.59 eV (3.1 across c and 1.1 along c). The plasmon is given for light polarised across c, where the crystal conducts best. That polarisation's ε₁ first rises through zero at 0.57 eV, but with an ε₂ of 22 that is too damped to count as a plasmon. The lowest zero that is sharp, or has little loss, is the plasmon at 17.66 eV.", "Up to 8 eV, the mean ε₂ of the transitions between bands has a local peak of 40 at 1.4 eV. For light polarised across c, the ε₂ of the transitions between bands is already over 1 at 0.3 eV, the lowest energy that is looked at, so no onset is given. A clear window, in which it stays under 1 just above the plasmon, is looked for only where the plasmon lies under 5 eV.", "At 633 nm, by axis, ε is 2.0 + 21i across c and −6.3 + 16i along c. Depending on the polarisation, it reflects 53% across c and 59% along c, a contrast of 6 points.", "The absorption of a small sphere of it in water has no strong, clear peak between 0.5 and 5 eV, but rises to 46 μm² per μm³ by 5 eV. The sphere's plasmon needs ε₁ near −3.5 and a small ε₂.", "From 3.13 eV to 4.49 eV, ε₁ is negative for one polarisation and positive for another, and that is the widest of several such stretches. But to count as hyperbolic it has to be larger in size than ε₂ in both, and no such range is 0.05 eV wide. Within that stretch it comes nearest at 3.88 eV, where ε is −2.7 + 8.6i across c and 7.0 + 10i along c."]}, "run_times": {"this_property": ["r²SCAN single point with independent-particle optics (6 atoms, 490 k-points, 245-point k-mesh for the optics, 86 bands, k·p interpolation between the k-points): 53 s on 4 vCPUs (AMD EPYC)."]}}